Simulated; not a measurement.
{"formula": "Ca4Ti4O11", "space_group": "P1", "property": "a calculation that gave no result", "of": {"calculation": "a switching path"}, "method": {"name": "a switching path, for the crystal as relaxed in r²SCAN+U (U = 1.4 eV on Ti)", "program": "The DFT code for the ground state"}, "notes": ["The remaining notes are on the crystal's structure and ground state.", "r²SCAN+U can choose the wrong magnetic order, or give one to a crystal that really has none.", "A U can give moments to a compound with one d electron that really has none, as it does the metal SrVO₃, and VO₂, whose ions really pair."], "structure": {"cell": {"a": 5.393, "b": 5.496, "c": 7.633, "alpha": 90.22, "beta": 89.75, "gamma": 89.49}, "sites": [["Ca", "1a", 0, 0, 0], ["Ca", "1a", 0.0031, 0.0813, 0.4979], ["Ca", "1a", 0.5035, 0.5955, 0.5013], ["Ca", "1a", 0.5254, 0.4969, 0.0164], ["Ti", "1a", 0.0113, 0.5401, 0.2525], ["Ti", "1a", 0.5027, 0.0454, 0.2566], ["Ti", "1a", 0.5133, 0.0267, 0.7624], ["Ti", "1a", 1.0036, 0.5455, 0.7553], ["O", "1a", 0.0938, 0.5572, 1.0036], ["O", "1a", 0.2087, 0.8582, 0.7125], ["O", "1a", 0.2222, 0.8359, 0.2923], ["O", "1a", 0.3064, 0.3403, 0.2975], ["O", "1a", 0.4209, 0.0756, 1.006], ["O", "1a", 0.5762, 0.0324, 0.5051], ["O", "1a", 0.6939, 0.7461, 0.7983], ["O", "1a", 0.7229, 0.7589, 0.2169], ["O", "1a", 0.7782, 0.2506, 0.7956], ["O", "1a", 0.8033, 0.2558, 0.2133], ["O", "1a", 0.9403, 0.5215, 0.5028]], "relaxed_in": "r²SCAN+U (U = 1.4 eV on Ti)", "starting_structure": "a calculated one from the Open Quantum Materials Database"}, "ground_state": {"method": "r²SCAN+U", "program": "dft", "energy_above_hull_meV_per_atom": 72, "magnetic_order": "antiferromagnetic"}, "notes_on_the_results": {"notes": ["The polarisation would be the change from a reference, a non-polar structure halfway to the reversed crystal, and each one that DFT was given couldn't be relaxed, or changed too far as it relaxed. The search found only far references, which take a large shear, or a shift of over 1.2 Å for some atom or 0.56 Å as a root mean square. A real crystal may well not switch by so long a route."]}, "run_times": {"this_calculation": ["r²SCAN+U relaxation, 2 runs (38 atoms, 48 k-points, spin-polarised): 3.8 min (16 steps) and 4.0 min (14 steps) on 16 vCPUs (AMD EPYC).", "r²SCAN+U single point, 2 runs (38 atoms, 96 k-points, spin-polarised): 2.5 min each on 16 vCPUs (AMD EPYC).", "Together these used 3.4 vCPU-hours."]}}